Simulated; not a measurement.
{"formula": "Zr3Rh", "space_group": "I-42m", "property": "relaxed structure and formation energy", "method": {"name": "r²SCAN", "program": "dft", "known_error": "On alloys and other crystals with few anions or none in our tests, it missed measured formation enthalpies by 0.05 eV per atom and volumes by 1.5% on average. Its competing phases and elements may have used any of our builds. Put on one zero, their energies agreed within 0.13 meV per atom in nine of ten, but about one magnetic run in fifty ended in another state."}, "notes": ["A learned potential took the relaxation's first steps, and DFT finished it. No distortion of lower symmetry was looked for, except any that an order of spins or orbitals brings, so the crystal may be unstable against one.", "The hull is built from a list of measured and predicted phases of these elements, in the same method. Most of those were relaxed by a learned potential and then loosely by DFT, which in a few left the potential's cell as it was.", "In our tests the cohesive energies of 22 transition metals missed by 0.4 eV per atom on average, and a compound carries its elements' errors in proportion.", "The states at the Fermi level are averaged over about 0.1 eV.", "A label such as Zr1 counts that element's sites, in the structure's order.", "The formation energy is relative to ω-Zr (lower in r²SCAN than its usual form) and fcc Rh.", "The relaxed crystal is itself among the listed phases, one from the Materials Project."], "caution": "Some of these results are doubtful; see the notes after them.", "values": {"formation_energy_eV_per_atom": -0.442, "energy_above_hull_meV_per_atom": 1, "cohesive_energy_eV_per_atom": 6.07, "band_gap_eV": 0.0, "states_at_fermi_level_per_eV_per_atom": 1.13, "unenhanced_sommerfeld_coefficient_mJ_per_K2_per_mol_of_atoms": 2.67, "density_g_per_cm3": 7.57, "volume_Å3_per_atom": 20.65, "magnetic_order": "ferromagnetic", "kind_of_order_is_decided_in_this_method": false, "net_moment_μB_per_formula_unit": 0.26, "dimensions_of_bonding": 3, "is_polar": false, "nearest_neighbours_Å": {"Zr–Rh": 2.7}, "neighbours": {"Zr1": "4 Rh (2 at 2.70 and 2 at 2.95 Å) and 11 Zr at 3.08 to 3.62 Å", "Zr2": "2 Rh at 2.80 Å and 12 Zr at 2.91 to 3.66 Å", "Zr3": "2 Rh at 2.78 Å and 11 Zr at 3.03 to 3.53 Å [2 more Rh at 3.49 Å]", "Rh": "8 Zr at 2.70 to 2.95 Å"}, "lowest_mixture_of_other_formulas": [{"formula": "Zr7Rh3", "space_group": "P6_3mc", "share_of_atoms": 0.833, "formation_energy_eV_per_atom": -0.532, "structure_is_from": "Alexandria"}, {"formula": "Zr", "share_of_atoms": 0.167}], "energy_above_that_mixture_meV_per_atom": 1}, "measured": ["Measured on Zr75Rh25 (amorphous): Sommerfeld coefficient 5.1 mJ/(K²·mol of atoms) (low-temperature heat capacity).", "Measured on Zr75Rh25 (phase not stated): Sommerfeld coefficient 4 mJ/(K²·mol of atoms) (metastable crystalline form, low-temperature heat capacity).", "Measured on Zr75Rh25 (amorphous): Sommerfeld coefficient 5.4 mJ/(K²·mol of atoms) (metallic glass, specific heat).", "Measured on Zr75Rh25 (phase not stated): band gap 0 eV (a metal, no gap).", "Measured on Zr3Rh (amorphous): density 7.5 g/cm³ (melt-spun metallic glass, nominal composition).", "Measured on Zr3Rh (amorphous): density 7.56 g/cm³ (melt-spun metallic glass, nominal composition)."], "structure": {"cell": {"a": 10.721, "c": 5.749}, "sites": [["Zr", "8f", 0.3548, 0, 0], ["Zr", "8i", 0.0959, 0.0959, 0.2366], ["Zr", "8i", 0.2045, 0.2045, 0.7471], ["Rh", "8g", 0.2938, 0, 0.5]], "relaxed_in": "r²SCAN", "before_relaxation": {"source": "a calculated one from the Materials Project", "space_group": "I-42m", "cell": {"a": 10.726, "c": 5.752}, "sites": [["Zr", "8f", 0.3547, 0, 0], ["Zr", "8i", 0.0959, 0.0959, 0.2372], ["Zr", "8i", 0.2046, 0.2046, 0.7483], ["Rh", "8g", 0.2936, 0, 0.5]]}}, "notes_on_the_results": {"notes": ["Learned potentials relaxed some other structures of this formula and put them higher, and DFT didn't calculate them, so one may still be lower. The nearest are in space groups Cmcm and I4/mmm, and are estimated to lie about 10 and 195 meV per atom higher.", "The magnetic order is undecided, since the lowest states are too close to rank with confidence. DFT often gives a metal weak moments that the real one lacks, so this one's may not be real."]}, "run_times": {"relaxation_and_ground_state": ["The learned potential PET-MAD, first guess at the structure, which DFT may not use (16 atoms): 10 s on 4 vCPUs (Intel Xeon).", "r²SCAN single point, 11 runs (16 atoms): from 24 s (32 k-points, spin-polarised) to 5.7 min (320 k-points, spin-polarised) on 4 vCPUs, summing to 17 min.", "r²SCAN single point, 7 runs (spin-polarised): from 18 s (16 atoms, 160 k-points, light settings) to 1.9 min (32 atoms, 96 k-points, light settings) on 16 vCPUs (AMD EPYC), summing to 8.0 min.", "r²SCAN relaxation (16 atoms, 160 k-points, spin-polarised, 7 steps): 73 s on 16 vCPUs (AMD EPYC).", "r²SCAN single point with band energies (16 atoms, 320 k-points, bands at 82 k-points, spin-polarised): 72 s on 16 vCPUs (AMD EPYC).", "Together these used 3.9 vCPU-hours."]}}